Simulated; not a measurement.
{"formula": "FePtSbO6", "space_group": "P-31c", "property": "surface energy and band edges", "of": {"face": "(1 0 -1 0)", "termination": "PtO2 (out of PtSbO4), with SbO2 (out of PtSbO4) at 1.45 Å and Fe2O4 at 2.94 Å beneath it as cut"}, "method": {"name": "r²SCAN+U (U = 2.5 eV on Fe) on a slab, with HSE06 for the band edges that are marked so", "program": "dft", "known_error": "Magnets with a gap are untested, and on ten faces of other crystals ionisation energies were on average 0.8 eV too low in r²SCAN and 0.4 eV off in HSE06, and up to 1.7 and 1.1 too low. No slab in those tests had a U."}, "notes": ["The slab was started in the crystal's magnetic order, and no other was tried at the face.", "The band edges are the crystal's own, and leave out the face's states in the gap.", "The moments are sizes, for each element's outermost atoms, however deep those lie. Each is within a sphere whose radius is about 0.4 of its atom's shortest bond, so a change in that bond at the face changes the value by that alone.", "The cut isn't flat, but goes round some atoms.", "The cut breaks 9.0 Fe–O (2.06 Å) and 9.0 Pt–O (2.01 Å) bonds per nm², for the two new faces together.", "With a U, the d or f electrons at a face may have several states, and no other was sought.", "The slab is bare and stoichiometric. A learned potential (PET-OMat) chose its cut and starting positions, from which r²SCAN+U relaxed it, with its middle held. A reconstruction may have been missed.", "The values leave out spin–orbit coupling.", "The remaining notes are on the crystal's structure and ground state.", "In our tests on oxides, the gap in r²SCAN with a U missed measured ones by 0.5 eV on average, and was about as often too wide as too narrow.", "r²SCAN+U can choose the wrong magnetic order, or give one to a crystal that really has none."], "values": {"surface_energy_J_per_m2": 1.85, "ionisation_energy_eV": 6.39, "electron_affinity_eV": 4.82, "ionisation_energy_hse06_eV": 7.07, "electron_affinity_hse06_eV": 4.38, "gap_at_face_eV": 0.51, "empty_surface_states_below_conduction_bottom_eV": 1.05, "tensile_surface_stress_averaged_over_directions_N_per_m": -1.0, "outer_atoms_move_out_from_slab_middle_A": {"O": -0.13, "Pt": -0.2}, "moment_within_spheres_of_topmost_atoms_μB": {"Fe": 3.79}, "their_moment_within_spheres_in_the_crystal_μB": {"Fe": 4.06}}, "structure": {"cell": {"a": 5.134, "c": 8.672}, "sites": [["Fe", "2b", 0, 0, 0], ["Pt", "2c", "1/3", "2/3", 0.25], ["Sb", "2d", "2/3", "1/3", 0.25], ["O", "12i", 0.0025, 0.3404, 0.6277]], "relaxed_in": "r²SCAN+U (U = 2.5 eV on Fe)", "starting_structure": "a calculated one from the Alexandria database", "slab": {"atoms": 90, "thickness_A": 22.2, "surface_cell": {"a": 5.13, "b": 8.67, "gamma": 90.0}}}, "ground_state": {"method": "r²SCAN+U", "program": "dft", "energy_above_hull_meV_per_atom": 64, "magnetic_order": "antiferromagnetic"}, "notes_on_the_results": {"notes": ["Another cut of this face gives 1.85 J/m²."]}, "run_times": {"this_property": ["The learned potential PET-OMat, first guess at the structure, which DFT may not use (18 atoms): 8 s on 4 vCPUs (Intel Xeon).", "The learned potential PET-OMat, screening and relaxations of candidate slabs, 4 runs: from 83 s (at most 96 atoms, 1 face) to 6.5 min (at most 96 atoms, 11 faces) on 16 vCPUs, summing to 13 min.", "r²SCAN+U relaxation in a fixed cell, 9 runs (spin-polarised, cell with vacuum): from 61 s (54 atoms, 8 k-points, 7 steps) to 13 min (72 atoms, 40 k-points, 14 steps) on 16 vCPUs, summing to 38 min.", "r²SCAN+U single point, 15 runs (spin-polarised): from 27 s (18 atoms, 198 k-points) to 11 min (108 atoms, 77 k-points, cell with vacuum) on 16 vCPUs, summing to 39 min.", "r²SCAN+U single point with band energies, 4 runs (spin-polarised, cell with vacuum): from 3.8 min (90 atoms, 24 k-points, bands at 29 k-points) to 11 min (108 atoms, 77 k-points, bands at 29 k-points) on 16 vCPUs (AMD EPYC), summing to 25 min.", "r²SCAN+U single point with band energies (18 atoms, 48 k-points, bands at 1 k-point, spin-polarised): 13 s on 4 vCPUs (AMD EPYC).", "HSE06 single point with band energies (18 atoms, 48 k-points, bands at 2 k-points, spin-polarised): 49 s on 16 vCPUs (AMD EPYC).", "HSE06 single point, 4 runs (spin-polarised, cell with vacuum): from 4.6 min (54 atoms, 8 k-points) to 23 min (72 atoms, 12 k-points) on 16 vCPUs, summing to 46 min.", "Together these used 43 vCPU-hours.", "These runs were for 4 cuts of its faces together."]}}